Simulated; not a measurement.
{"formula": "SrCuAsSe3", "space_group": "P2_1/m", "property": "band gap under pressure", "method": {"name": "r²SCAN, from cells of slightly less and more volume with the shape and atoms relaxed, at 0 K", "program": "dft", "known_error": "In our tests of r²SCAN on nine mostly stiff crystals without moments, the gap's dE/d ln V was on average 1.0 eV from the measured one and its dE/dP 7 meV per GPa, though a soft crystal's error per GPa can be many times that."}, "notes": ["The remaining notes are on the crystal's structure and ground state.", "r²SCAN puts Cu's and Ag's filled d levels too high, so such a compound's gap is typically 0.6 to 1.1 eV too narrow, and can close."], "caution": "Some of these results are doubtful; see the notes after them.", "structure": {"cell": {"a": 8.336, "b": 3.995, "c": 8.845, "beta": 104.24}, "sites": [["Sr", "2e", 0.1885, 0.25, 0.2541], ["Cu", "2e", 0.0723, 0.25, 0.5815], ["As", "2e", 0.667, 0.25, 0.1427], ["Se", "2e", 0.1191, 0.25, 0.8739], ["Se", "2e", 0.5554, 0.25, 0.8424], ["Se", "2e", 0.7686, 0.25, 0.4728]], "relaxed_in": "r²SCAN", "starting_structure": "a calculated one from the Alexandria database"}, "values": {"gap_slope_with_pressure_meV_per_GPa": null, "gap_slope_with_log_volume_eV": null, "least_direct_gap_slope_with_log_volume_eV": null, "hydrostatic_bulk_modulus_GPa": 42.9}, "ground_state": {"method": "r²SCAN", "program": "dft", "energy_above_hull_meV_per_atom": 96, "band_gap_eV": 0.08, "magnetic_order": "none"}, "notes_on_the_results": {"notes": ["With 1% less and more volume (steps of 0.01 in ln V), and the shape and atoms relaxed, the pressure changes by +0.45 and −0.41 GPa, which is a bulk modulus of 42.9 GPa. Each 1% of volume changes a by 0.53%, b by 0.22% and c by 0.22%, and the angles too.", "The r²SCAN gap falls under 0.05 eV, which counts as none, when stretched, so no slope is given. From the squeezed cell to the stretched one, the conduction bands begin 0.125, 0.087 and 0.046 eV above the top of the valence bands.", "Its elastic constants didn't settle whether the structure is mechanically stable, and these results are for it with its symmetry kept."]}, "run_times": {"this_property": ["r²SCAN relaxation in a fixed cell, 7 runs (12 atoms, 144 k-points): from 14 s (1 step) to 34 s (8 steps) on 16 vCPUs (AMD EPYC), summing to 3.0 min.", "r²SCAN single point with band energies, 3 runs (12 atoms, 80 k-points): from 17 s (bands at 154 k-points) to 22 s (bands at 155 k-points) on 16 vCPUs (AMD EPYC), summing to 61 s.", "Together these used 65 vCPU-minutes."]}}